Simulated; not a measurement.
{"formula": "KNpO4", "space_group": "P2_1/c", "property": "spin–orbit splittings at the band edges", "method": {"name": "r²SCAN with spin–orbit coupling", "program": "dft", "known_error": "In our tests on 11 semiconductors with no atom heavier than tellurium, r²SCAN's split-off energies were typically 5% under the measured ones (in Carrier and Wei, arXiv:cond-mat/0403409), while its gaps are usually too narrow, and its spin splittings have had only one test against measurement (Sakano et al., arXiv:1205.3005)."}, "notes": ["The bands, and so the gap, were made self-consistent with spin–orbit coupling, with no atom moved.", "The crystal has an inversion, which with time reversal keeps every level twofold, so no band's spins are split.", "Coordinates of k are in the reciprocal axes of the conventional cell.", "The remaining notes are on the crystal's structure and ground state.", "Where empty 5f levels set the gap, that in r²SCAN can be far narrower than a hybrid functional's, and we haven't tested it against measurement.", "With spin–orbit coupling a gap in r²SCAN is usually too narrow, so it needn't be nearer the real one than the gap without."], "caution": "Some of these results are doubtful; see the notes after them.", "values": {"r²SCAN_gap_without_the_coupling_eV": 1.55, "r²SCAN_gap_with_the_coupling_eV": 1.09, "valence_top_at": "Γ", "conduction_bottom_at": "zone-boundary point k = (0.5, 0, 0)", "valence_spin_splitting_meV": 0, "valence_spin_splitting_coefficient_α_eV_Å": 0, "conduction_spin_splitting_meV": 0, "conduction_spin_splitting_coefficient_α_eV_Å": 0}, "structure": {"cell": {"a": 6.207, "b": 5.762, "c": 5.829, "beta": 101.48}, "sites": [["K", "2a", 0, 0, 0], ["Np", "2d", 0.5, 0, 0.5], ["O", "4e", 0.2201, 0.1118, 0.4593], ["O", "4e", 0.4036, 0.6985, 0.7251]], "relaxed_in": "r²SCAN", "starting_structure": "a calculated one from the Alexandria database"}, "ground_state": {"method": "r²SCAN", "program": "dft", "energy_above_hull_meV_per_atom": 46, "magnetic_order": "none"}, "notes_on_the_results": {"notes": ["Without the coupling, the valence edge at Γ has three levels within 544 meV. With it, the second pair of levels there lies 311 meV lower than the first, and the third 972 meV lower. The closest fit to one threefold level has a split-off energy of 689 meV. That doesn't count as a value, since levels so far apart may be unrelated, and fit by chance.", "Without the coupling, the conduction edge isn't a threefold level that lies clear of the other bands, so it gets no split-off energy."]}, "run_times": {"this_property": ["r²SCAN+SOC single point with band energies (12 atoms, 48 k-points, with a search for the band edges over many further k-points): 3.2 min on 16 vCPUs (Intel Xeon)."]}}